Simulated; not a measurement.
{"formula": "LiCaMnCl5", "space_group": "C2/c", "property": "magnetic ordering temperature, exchange couplings and magnons", "method": {"name": "r²SCAN+U+rVV10 (U = 1.7 eV on Mn) fit to collinear orders' energies, with a classical Monte Carlo", "program": "The DFT code and UppASD 6.0.2", "known_error": "On oxides and fluorides with a U it was mostly too low, and came within a quarter of the measured ordering temperature for 7 of 9 in our first test but only 1 of 11 in a second, where it gave 0.1 to 2 times the measured one, and it was far too high for a ferromagnetic iodide."}, "notes": ["These values belong to the calculated collinear order, which may well not be the real one, and another order would have others.", "The couplings are from the energies of collinear orders, with the relaxed crystal held. 13 runs were made, in cells of up to 32 atoms. The k-meshes have 12 to 32 points.", "The magnons are from linear spin-wave theory without anisotropy.", "The Curie–Weiss temperature is much rougher than an ordering temperature, and can have the wrong sign where couplings compete.", "A coupling's neighbours are the number of such pairs that an atom of its first site has, on average.", "With the same couplings, quantum spins S would have mean-field and Curie–Weiss temperatures (S + 1)/S times as large as these classical ones.", "With a U the couplings and magnons may still be too strong. Classical spins order too low, which can hide that in the temperature.", "The remaining notes are on the crystal's structure and ground state.", "In our tests on five chlorides and bromides, the gap in r²SCAN with a U was up to 1.5 eV too narrow.", "r²SCAN+U+rVV10 can choose the wrong magnetic order, or give one to a crystal that really has none."], "caution": "The crystal's structure or ground state is in some doubt; see the notes after the results.", "structure": {"cell": {"a": 10.189, "b": 10.222, "c": 10.114, "beta": 119.79}, "sites": [["Li", "4e", 0, 0.3063, 0.25], ["Ca", "4a", 0, 0, 0], ["Mn", "4e", 0, 0.6293, 0.25], ["Cl", "4e", 0, 0.0818, 0.25], ["Cl", "8f", 0.0316, 0.2613, 0.9686], ["Cl", "8f", 0.194, 0.4639, 0.3341]], "relaxed_in": "r²SCAN+U+rVV10 (U = 1.7 eV on Mn)", "starting_structure": "a calculated one from the Alexandria database"}, "values": {"neel_temperature_K": 0.62, "mean_field_temperature_K": 1.1, "curie_weiss_temperature_K": -1.5, "model_keeps_the_order": true, "magnon_bandwidth_meV": 0.13, "fastest_magnon_speed_km_per_s": 0.09, "slowest_magnon_speed_km_per_s": 0.03, "mean_spins_with_what_they_induce_μB": {"Mn": 5.0}, "chief_couplings": [{"pair": "Mn–Mn", "distance_Å": 5.66, "neighbours": 2, "spins": "opposed", "J_meV": -0.11}, {"pair": "Mn–Mn", "distance_Å": 5.71, "neighbours": 2, "spins": "opposed", "J_meV": -0.03}, {"pair": "Mn–Mn", "distance_Å": 7.22, "neighbours": 4, "spins": "parallel", "J_meV": -0.01}, {"pair": "Mn–Mn", "distance_Å": 9.12, "neighbours": 2, "spins": "opposed", "J_meV": -0.03}, {"pair": "Mn–Mn", "distance_Å": 9.12, "neighbours": 2, "spins": "opposed", "J_meV": 0.0}]}, "ground_state": {"method": "r²SCAN+U+rVV10", "program": "dft", "energy_above_hull_meV_per_atom": 99, "magnetic_order": "antiferromagnetic", "kind_of_order_is_decided_in_this_method": false}, "notes_on_the_results": {"notes": ["They are fitted to E = −Σ J e·e over pairs of unit vectors, so a positive J favours parallel spins. There are 5 couplings, out to 9.1 Å, which take in those of longer bonds. The fit misses the energies by 0.00 meV per spin, where those energies span 0.33 meV per spin.", "All of one atom's couplings add up to: Mn +0.28 meV. In such a sum each counts as positive where it favours this order. In the model, parallel spins lie 0.33 meV per spin above this order, with the structure held.", "In the model this order is stable against every small turn, so no spiral, canting or other order lies lower.", "The remaining notes are on the crystal's structure and ground state.", "The magnetic order is undecided, since the lowest states are too close to rank with confidence.", "The gap depends on the order: in r²SCAN+U+rVV10 and on the same k-points, another state, with a net moment of 5.0 μB per formula unit, has a gap that is 0.07 eV narrower."]}, "run_times": {"this_property": ["r²SCAN+U+rVV10 single point, 13 runs (spin-polarised): from 11 s (32 atoms, 16 k-points) to 25 s (32 atoms, 18 k-points) on 16 vCPUs (Intel Xeon), summing to 3.7 min.", "UppASD, classical Heisenberg Monte Carlo temperature scan with the model's ground state and spin waves (2 spins and 12 couplings per cell, supercells of some thousands of spins): 28 s on 16 vCPUs (AMD EPYC).", "Together these used 67 vCPU-minutes."]}}